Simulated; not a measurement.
{"formula": "ZnSiP2", "space_group": "I-42d", "property": "phonon-limited carrier mobility", "of": {"carriers": "electrons"}, "method": {"name": "Iterated Boltzmann equation with all phonons and electron–phonon matrix elements in PBEsol at the structure given, dipoles and quadrupoles included, on bands that our own script fitted to HSE06's, without spin–orbit coupling", "program": "ABINIT 10.8.3, and our DFT code for HSE06's bands", "known_error": "It leaves out defects, dopants and two-phonon scattering, and in our tests on ten mobilities it gave 0.7 to 3.2 times the measured value, and typically 1.7 times."}, "notes": ["The conductivity mass is the harmonic mean over three axes.", "Values without an axis are means over directions.", "The acoustic phonons' share is that of the resistivity's mean over directions, on the coarser mesh of wavevectors.", "The remaining notes are on the crystal's structure and ground state.", "The gap in r²SCAN is typically 20 to 30% too narrow, by our tests."], "caution": "Some of these results are doubtful; see the notes after them.", "values": {"drift_mobility_300K_cm2_per_V_s": 700, "drift_mobility_by_axis_300K_cm2_per_V_s": {"a": 890, "c": 310}, "weighted_mobility_300K_cm2_per_V_s": 200, "diffusion_coefficient_300K_cm2_per_s": 18, "momentum_relaxation_time_300K_fs": 140, "acoustic_branches_share_of_resistance_to_nearest_5_percent": 15, "conductivity_mass_300K_in_electron_masses": 0.36, "conductivity_mass_by_axis_300K_in_electron_masses": {"a": 0.28, "c": 0.87}, "density_of_states_mass_of_all_valleys_300K_in_electron_masses": 0.43, "effective_density_of_states_300K_1e19_per_cm3": 0.71, "modelled_seebeck_coefficient_at_1e18_per_cm3_300K_microvolt_per_K": -340, "modelled_highest_power_factor_300K_microwatt_per_cm_K2": 23, "electronic_permittivity": 9.4, "static_permittivity": 11.1, "highest_phonon_energy_meV": 63}, "structure": {"cell": {"a": 5.377, "c": 10.466}, "sites": [["Zn", "4a", 0, 0, 0], ["Si", "4b", 0, 0, 0.5], ["P", "8d", 0.2668, 0.25, 0.125]], "relaxed_in": "r²SCAN", "starting_structure": "a calculated one from the Open Quantum Materials Database"}, "ground_state": {"method": "r²SCAN", "program": "our DFT code", "energy_above_hull_meV_per_atom": 0, "magnetic_order": "none"}, "notes_on_the_results": {"notes": ["Of the electrons, 91% lie in one valley at Γ and 9% in four valleys near k = (0.17, 0, 1) in the cell's reciprocal vectors (88 meV further from the gap). HSE06 can misplace one valley against another by 0.1 eV, which could change the mobility severalfold. The valleys' places and number are PBEsol's.", "The permittivities are PBEsol's, with its gap widened by 0.79 eV, as much as HSE06 widens it between PBEsol's edges. 1/ε∞ − 1/ε₀, together with the polar phonons' energy, sets how strongly those of long wavelength scatter. At shorter wavelengths the scattering keeps more of PBEsol's own screening.", "The Seebeck coefficient and the power factor are from a model with these carriers alone, in which the conductivity is a power of the energy, fitted to the Boltzmann equation's solution. The power factor is the highest within the doping that the model covers, at about 9 × 10¹⁸ per cm³. The model leaves out scattering by dopants, screening by their carriers, and phonon drag. In our tests on 19 samples of seven crystals, within the doping that it covers, it gave 0.3 to 1.4 times the measured Seebeck coefficients, and typically 0.8 times. It gave 1.2 to 6 times four measured power factors. With a third as many wavevectors the power factor is 25% higher.", "With PBEsol's own bands (conductivity mass 0.38 mₑ) and electronic permittivity (10.9), the mobility would be about the same. With a third as many wavevectors for the carriers, the mobility is 20% higher, so a finer mesh would probably lower it further. That is for the mean. The coarser mesh gives 1,100 in the basal plane and 360 along c.", "The power factor's model takes all the valleys as one band. Where some lie a little further from the gap, as here, that can leave it too low, by as much as half."]}, "run_times": {"this_property": ["ABINIT, PBEsol search for band valleys with its ground state (8 atoms): 7.2 min on 32 vCPUs (AMD EPYC).", "ABINIT, PBEsol DFPT electron–phonon coupling with its ground state and iterative Boltzmann mobilities (8 atoms, 3×3×3 q-mesh, k-meshes up to 44×44×44 near the band edge): 70 min on 60 vCPUs (AMD EPYC)."]}}